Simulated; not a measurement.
{"formula": "HoPO4", "space_group": "I4_1/amd", "property": "relaxed structure and ground state", "method": {"name": "optB88-vdW", "program": "VASP 6.6.1", "in_general": "The crystal is relaxed with density functional theory in VASP, a plane-wave PAW code, using optB88-vdW, a nonlocal van der Waals functional, with spin. DFT starts from a learned potential's guess (PET-MAD or PET-OMat) where that lies near the starting structure, and from the starting structure too where the guess goes far. A few collinear magnetic orders are tried wherever a moment survives, and the relaxation keeps the starting symmetry unless such an order lowers it. All this is at 0 K, for perfectly ordered crystals, without zero-point energy, spin–orbit coupling or a Hubbard U. VASP gives the energies, forces and stresses, and our own optimiser moves the atoms and the cell, with the stress corrected for the finite cutoff.", "caveats": ["Holding 4f in the core can leave false steps in formation energy against La and Lu, which keep it in the valence. We haven't measured them in optB88-vdW. A frozen 4f shell overstates the lanthanides' contraction. In our r²SCAN tests against measured cells, insulators' volumes were typically 2% too large with Pr or Nd and 1 to 2% too small with Dy to Tm, against 0.5% too large with Y, La or Lu.", "Our PAW files hold the 4f electrons of Ho in the core, as those of a trivalent ion, so its 4f moments and levels are left out unless a method treats that shell by name."]}, "notes": ["Ho is calculated as trivalent, with its 4f electrons held in the core, so their moment and levels are left out.", "Holding 4f in the core can leave false steps in formation energy against La and Lu, which keep it in the valence. We haven't measured them in optB88-vdW. A frozen 4f shell overstates the lanthanides' contraction. In our r²SCAN tests against measured cells, insulators' volumes were typically 2% too large with Pr or Nd and 1 to 2% too small with Dy to Tm, against 0.5% too large with Y, La or Lu."], "values": {"volume_Å3_per_atom": 11.95, "density_g_per_cm3": 6.02, "formation_energy_eV_per_atom": -3.25, "band_gap_eV": 6.02, "least_direct_gap_eV": 6.02, "magnetic_order_without_4f_moments": "none"}, "structure": {"origin_choice": 2, "cell": {"a": 6.888, "c": 6.044}, "sites": [["Ho", "4a", 0, 0.75, 0.125], ["P", "4b", 0, 0.25, 0.375], ["O", "16h", 0, 0.0741, 0.2143]], "relaxed_in": "optB88-vdW", "starting_structure": "a measured one from the Crystallography Open Database", "before_relaxation": {"space_group": "I4_1/amd", "origin_choice": 2, "cell": {"a": 6.877, "c": 6.018}, "sites": [["Ho", "4a", 0, 0.75, 0.125], ["P", "4b", 0, 0.25, 0.375], ["O", "16h", 0, 0.0757, 0.2165]]}}, "measured": ["Measured at an unlisted temperature: a = 6.877 Å and c = 6.018 Å (Ni et al., American Mineralogist 80, 21, 1995; COD 9001657). The relaxed volume is 0.8% larger. In the measured cell, the relaxed fractional coordinates put every atom within 0.02 Å of its measured place."], "notes_on_the_results": {"notes": ["Relaxed HoPO₄: space group I4_1/amd, 12 atoms in the primitive cell, 11.95 Å³ per atom, 6.02 g/cm³", "Neighbours: Ho has 8 O (4 at 2.30 and 4 at 2.38 Å) [distorted HoO₈ triangular dodecahedron]. P has 4 O at 1.55 Å. O has 1 P at 1.55 Å and 2 Ho at 2.30 and 2.38 Å. The shortest Ho–Ho distance is 3.76 Å.", "Formation energy: −3.250 eV per atom, from hcp Ho (space group P6_3/mmc), black P (space group Cmce; measured enthalpies start from red P or else from white P, which lies higher) and O₂ molecules.", "Magnetism: no moments survive from a start with parallel spins. Ho's 4f moment is left out, since its 4f electrons are held in the core.", "Band gap (optB88-vdW): 6.02 eV, direct, at Γ."]}, "run_times": {"this_calculation": ["VASP, optB88-vdW single point, 2 runs (12 atoms): 44 s (32 k-points, spin-polarised, light settings) and 46 s (144 k-points) on 16 vCPUs (AMD EPYC).", "The learned potential PET-OMat, finite-difference Hessian to precondition DFT's relaxation (12 atoms): 12 s on 4 vCPUs (AMD EPYC).", "VASP, optB88-vdW relaxation (12 atoms, 32 k-points, 3 steps): 66 s on 16 vCPUs (AMD EPYC).", "VASP, optB88-vdW single point with band energies (12 atoms, 4×4×4 k-mesh, bands at 86 k-points): 2.5 min on 16 vCPUs (Intel Xeon).", "Together these used 82 vCPU-minutes."]}}